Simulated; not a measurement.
{"formula": "Y3InO6", "space_group": "R-3", "property": "surface energy and band edges", "of": {"face": "(1 0 -1 1)", "termination": "half a plane of In, with YO at 0.46 Å beneath it as cut"}, "method": {"name": "r²SCAN on a slab, with HSE06 for the band edges that are marked so", "program": "dft", "known_error": "In our tests on ten faces, ionisation energies were on average 0.4 eV off in HSE06 and 0.8 in r²SCAN, and up to 1.1 and 1.7 too low (MgO), and seven faces' affinities 0.3 and 0.4 eV off on average, and up to 0.9 and 1.2; the surface energy is untested."}, "notes": ["The band edges are the crystal's own, and leave out the face's states in the gap.", "The cut leaves half of one plane on each side, and a face that ends in a whole plane can have very different values.", "The cut breaks 13.7 Y–O (2.22 to 2.34 Å) and 6.9 In–O (2.20 Å) bonds per nm², for the two new faces together.", "The slab is bare and stoichiometric. A learned potential (PET-OMat) chose its cut and starting positions, from which r²SCAN relaxed it, with its middle held. A reconstruction may have been missed.", "The remaining notes are on the crystal's structure and ground state.", "The gap in r²SCAN is typically 20 to 30% too narrow, by our tests."], "caution": "Some of these results are doubtful; see the notes after them.", "structure": {"cell": {"a": 9.52, "c": 11.063}, "sites": [["Y", "18f", 0.0407, 0.2665, 0.2065], ["In", "3a", 0, 0, 0], ["In", "3b", 0, 0, 0.5], ["O", "18f", 0.0267, 0.2136, 0.4028], ["O", "18f", 0.028, 0.1872, 0.8752]], "relaxed_in": "r²SCAN", "starting_structure": "a calculated one from the Alexandria database", "slab": {"atoms": 120, "thickness_A": 19.8, "surface_cell": {"a": 9.2, "b": 9.52, "gamma": 90.0}}}, "values": {"surface_energy_J_per_m2": 2.05, "ionisation_energy_eV": 5.89, "electron_affinity_eV": 1.66, "ionisation_energy_hse06_eV": 6.53, "electron_affinity_hse06_eV": 1.33, "gap_at_face_eV": 0.72, "filled_surface_states_above_valence_top_eV": 1.03, "empty_surface_states_below_conduction_bottom_eV": 2.48, "tensile_surface_stress_averaged_over_directions_N_per_m": -1.3, "outer_atoms_move_out_from_slab_middle_A": {"In": -0.47}}, "ground_state": {"method": "r²SCAN", "program": "dft", "energy_above_hull_meV_per_atom": 9, "magnetic_order": "none"}, "notes_on_the_results": {"notes": ["Relaxing forms new Y–O bonds of 2.36 Å in place of severed ones.", "Another cut of this face, which the learned potential puts about as low or lower, wasn't calculated to the end or failed a check.", "The remaining notes are on the crystal's structure and ground state.", "Learned potentials relaxed some other structures of this formula and put them higher, and DFT didn't calculate them, so one may still be lower."]}, "run_times": {"this_property": ["The learned potential PET-OMat, first guess at the structure, which DFT may not use (20 atoms): 8 s on 4 vCPUs (Intel Xeon).", "The learned potential PET-OMat, screening and relaxations of candidate slabs, 4 runs (at most 128 atoms): from 66 s (1 face) to 6.9 min (14 faces) on 16 vCPUs, summing to 11 min.", "r²SCAN relaxation in a fixed cell, 6 runs (cell with vacuum): from 56 s (80 atoms, 4 k-points, 8 steps) to 4.5 min (120 atoms, 4 k-points, 12 steps) on 16 vCPUs (AMD EPYC), summing to 13 min.", "r²SCAN single point, 16 runs: from 10 s (20 atoms, 56 k-points) to 4.6 min (60 atoms, 81 k-points, cell with vacuum) on 16 vCPUs (AMD EPYC), summing to 22 min.", "r²SCAN single point, 2 runs (20 atoms): 11 s (4×4×4 k-mesh) and 25 s (48 k-points) on 4 vCPUs.", "r²SCAN single point with band energies, 3 runs (cell with vacuum): from 2.0 min (120 atoms, 12 k-points, bands at 14 k-points) to 5.5 min (180 atoms, 4 k-points, bands at 14 k-points) on 16 vCPUs (AMD EPYC), summing to 9.9 min.", "r²SCAN single point with band energies, 2 runs (20 atoms, bands at 1 k-point): 6 s (3×3×3 k-mesh) and 7 s (32 k-points) on 4 vCPUs (AMD EPYC).", "HSE06 single point with band energies (20 atoms, 3×3×3 k-mesh, bands at 2 k-points): 27 s on 16 vCPUs (AMD EPYC).", "HSE06 single point, 3 runs (cell with vacuum): from 80 min (120 atoms, 2 k-points) to 2.4 h (80 atoms, 4 k-points) on 32 vCPUs, summing to 5.1 h.", "Together these used 178 vCPU-hours.", "These runs were for 5 cuts of its faces together."]}}